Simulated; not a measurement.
{"formula": "TlAsO4", "space_group": "Cmcm", "property": "electric field gradients and quadrupole couplings", "method": {"name": "r²SCAN", "program": "dft", "known_error": "In our tests on 74 crystals, 83 quadrupole couplings of various elements lay typically 10% from the measured ones, and within 25% four times in five, though small ones can be far off."}, "notes": ["The gradients are for atoms at rest. Vzz is the tensor's principal value of largest size. A coupling is the size of eQVzz/h, for the isotope's tabulated quadrupole moment Q (Stone, IAEA, INDC(NDS)-0833, 2021). A site's number counts its element's sites in the structure's order.", "Spin–orbit coupling is left out, which can move the gradients at and beside Tl. In our tests it moved some heavy elements' by next to nothing, and Bi's in Bi₂Se₃ by over half.", "We haven't compared a gradient at Tl with measurement, so the known error doesn't cover it.", "The remaining notes are on the crystal's structure and ground state.", "The gap in r²SCAN is typically 20 to 30% too narrow, by our tests."], "values": {"sites": {"Tl": {"Vzz_1e21_V_per_m2": -24.3, "asymmetry": 0.48}, "As": {"Vzz_1e21_V_per_m2": -3.09, "asymmetry": 0.26, "Vzz_axis": "along c", "isotope": "75As", "quadrupole_coupling_size_MHz": 23.3, "highest_NQR_line_MHz": 11.8}, "O1": {"Vzz_1e21_V_per_m2": 14.3, "asymmetry": 0.75, "isotope": "17O", "quadrupole_coupling_size_MHz": 8.87, "highest_NQR_line_MHz": 2.45}, "O2": {"Vzz_1e21_V_per_m2": 12.1, "asymmetry": 0.76, "isotope": "17O", "quadrupole_coupling_size_MHz": 7.5, "highest_NQR_line_MHz": 2.06}}}, "structure": {"cell": {"a": 5.707, "b": 8.176, "c": 7.25}, "sites": [["Tl", "4a", 0, 0, 0], ["As", "4c", 0, 0.359, 0.25], ["O", "8f", 0, 0.2591, 0.0478], ["O", "8g", 0.2454, 0.4792, 0.25]], "relaxed_in": "r²SCAN", "starting_structure": "a calculated one from the Open Quantum Materials Database"}, "ground_state": {"method": "r²SCAN", "program": "dft", "energy_above_hull_meV_per_atom": 0, "magnetic_order": "none"}, "notes_on_the_results": {"notes": ["By Löwdin's projections, As's p orbital along the axis of Vzz holds 0.64 electrons, and the two across it 0.67 each on average. These counts move charge from anions to cations, so they compare only between sites with like neighbours, and to about 0.03 electron. In our tests an imbalance of under 0.2 electron followed the gradient poorly."]}, "run_times": {"this_property": ["r²SCAN single point with electric field gradients (12 atoms, 240 k-points): 18 s on 4 vCPUs (Intel Xeon).", "r²SCAN single point (12 atoms, 240 k-points): 24 s on 4 vCPUs (Intel Xeon).", "Together these used 2.8 vCPU-minutes."]}}